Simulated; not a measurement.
{"formula": "Sc5O", "space_group": "C2/c", "property": "plasma frequency and Fermi velocity", "method": {"name": "r²SCAN", "program": "The DFT code and BoltzTraP2 26.3.1", "known_error": "In our tests on 28 metals, its plasma frequencies missed the measured ones by 13% in the median and were mostly too high, most of all in the magnets Fe and FeSn, at 1.7 and 2.6 times the measured."}, "notes": ["BoltzTraP2 interpolated the bands from 632 irreducible k-points. The sums over the Fermi surface are at 300 K, without spin–orbit coupling. The plasma frequency is Drude's, unscreened. All electrons are taken to have one mean free path λ, which isn't calculated. Correlations that make electrons heavier are left out.", "These are the figures of the magnetic order that is given, and can change much with that order."], "caution": "The crystal's structure or ground state is in some doubt; see the notes after the results.", "structure": {"cell": {"a": 8.593, "b": 7.701, "c": 8.46, "beta": 119.12}, "sites": [["Sc", "4e", 0, 0.0614, 0.25], ["Sc", "8f", 0.0366, 0.2875, 0.9598], ["Sc", "8f", 0.2098, 0.4331, 0.3473], ["O", "4a", 0, 0, 0]], "relaxed_in": "r²SCAN", "starting_structure": "a calculated one from the Alexandria database"}, "values": {"plasma_frequency_eV": 1.37, "rms_fermi_velocity_1e5_m_per_s": 1.39, "resistivity_times_mean_free_path_1e-16_ohm_m2": 38.9, "lowest_plasma_frequency_eV": 1.16, "highest_plasma_frequency_eV": 1.61, "resistivity_times_mean_free_path_along_best_axis_1e-16_ohm_m2": 29.3, "resistivity_times_mean_free_path_along_worst_axis_1e-16_ohm_m2": 49.5, "spin_polarisation_of_current_percent": 4}, "ground_state": {"method": "r²SCAN", "program": "dft", "energy_above_hull_meV_per_atom": 92, "magnetic_order": "ferromagnetic", "kind_of_order_is_decided_in_this_method": false}, "notes_on_the_results": {"notes": ["The plasma frequency is 1.61 eV at 6° from the normal to the bc plane, 1.30 at 6° from c and 1.16 along b, with a root mean square of 1.37.", "The resistivity times λ is 29.3 × 10⁻¹⁶ Ω m² at 6° from the normal to the bc plane, 43.6 at 6° from c and 49.5 along b, with a harmonic mean of 38.9.", "The mean plasma frequency is 0.99 eV for the majority spin and 0.95 eV for the minority spin, which add in squares. In these sums the two spins have 0.38 and 0.38 states per eV and atom, with root-mean-square velocities of 1.42 and 1.36 × 10⁵ m/s. With one relaxation time, the current's spin polarisation is 4%, in favour of the majority spin.", "The remaining notes are on the crystal's structure and ground state.", "The magnetic order is undecided, since a rougher run with opposed spins, which are slight within the atomic spheres, ended near or below parallel spins and wasn't followed up. DFT often gives a metal weak moments that the real one lacks, so this one's may not be real."]}, "run_times": {"this_property": ["r²SCAN single point with band energies, 5 runs (12 atoms, 384 k-points, spin-polarised): from 46 s (bands at 88 k-points) to 83 s (bands at 267 k-points) on 16 vCPUs (AMD EPYC), summing to 5.1 min.", "BoltzTraP2, band interpolation and Boltzmann transport, 3 runs (12 atoms, 18 bands): from 5 s (88 irreducible k-points) to 7 s (632 irreducible k-points) on 4 vCPUs (AMD EPYC), summing to 17 s.", "Together these used 83 vCPU-minutes."]}}